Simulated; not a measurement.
{"formula": "Ba3EuRu2O9", "space_group": "P6_3/mmc", "property": "relaxed structure and formation energy", "method": {"name": "r²SCAN", "program": "dft", "known_error": "On oxides and halides in our tests, it missed measured formation enthalpies by 0.07 eV per atom and volumes by 1% on average. Its competing phases and elements may have used any of our builds. Put on one zero, their energies agreed within 0.13 meV per atom in nine of ten, but about one magnetic run in fifty ended in another state."}, "notes": ["A learned potential took the relaxation's first steps, and DFT finished it. No distortion of lower symmetry was looked for, except any that an order of spins or orbitals brings, so the crystal may be unstable against one.", "The hull is built from a list of measured and predicted phases of these elements, in the same method. Most of those were relaxed by a learned potential and then loosely by DFT, which in a few left the potential's cell as it was.", "In our tests the cohesive energies of 22 transition metals missed by 0.4 eV per atom on average, and a compound carries its elements' errors in proportion.", "The states at the Fermi level are averaged over about 0.1 eV.", "A label such as Ba1 counts that element's sites, in the structure's order.", "Our list of phases has no other structure of this formula, so none was compared.", "r²SCAN puts Eu's filled 4f levels too high, which narrows the gap of a compound of divalent Eu or closes it, and its volume can be 5% too small. It also binds trivalent Eu too weakly, by about 0.6 eV for each Eu atom beyond its usual error, in our test against measurement.", "Without a U, r²SCAN can turn an insulating oxide or halide with moments into a metal.", "The calculation leaves out spin–orbit coupling, which is strong on Ru, and can change or remove the moments, and with them the order and any gap.", "r²SCAN can give a metal moments that are too large, or that the real one lacks, and can choose the wrong order."], "caution": "Some of these results are doubtful; see the notes after them.", "structure": {"cell": {"a": 5.938, "c": 14.748}, "sites": [["Ba", "2b", 0, 0, 0.25], ["Ba", "4f", "1/3", "2/3", 0.1025], ["Eu", "2a", 0, 0, 0], ["Ru", "4f", "1/3", "2/3", 0.6619], ["O", "6h", 0.5125, 0.025, 0.25], ["O", "12k", 0.1774, 0.3548, 0.5918]], "relaxed_in": "r²SCAN", "before_relaxation": {"source": "a calculated one from the Materials Project", "space_group": "P6_3/mmc", "cell": {"a": 6.009, "c": 14.721}, "sites": [["Ba", "2b", 0, 0, 0.25], ["Ba", "4f", "1/3", "2/3", 0.0981], ["Eu", "2a", 0, 0, 0], ["Ru", "4f", "1/3", "2/3", 0.6653], ["O", "6h", 0.5087, 0.0174, 0.25], ["O", "12k", 0.1789, 0.3578, 0.5914]]}}, "values": {"formation_energy_eV_per_atom": -2.388, "energy_above_hull_meV_per_atom": 0, "cohesive_energy_eV_per_atom": 5.48, "band_gap_eV": 0.0, "states_at_fermi_level_per_eV_per_atom": 0.37, "unenhanced_sommerfeld_coefficient_mJ_per_K2_per_mol_of_atoms": 0.87, "density_g_per_cm3": 6.71, "volume_Å3_per_atom": 15.01, "magnetic_order": "ferrimagnetic", "kind_of_order_is_decided_in_this_method": false, "net_moment_μB_per_formula_unit": 2.49, "dimensions_of_bonding": 3, "is_polar": false, "nearest_neighbours_Å": {"Ru–O": 1.91, "Eu–O": 2.27, "Ba–O": 2.85}, "neighbours": {"Ba1": "12 O (6 at 2.96 and 6 at 2.97 Å) [BaO₁₂ anticuboctahedron]", "Ba2": "12 O (3 at 2.85, 6 at 2.98 and 3 at 3.28 Å) [BaO₁₂ cuboctahedron]", "Eu": "6 O at 2.27 Å [EuO₆ octahedron]", "Ru": "6 O (3 at 1.91 and 3 at 2.05 Å) [RuO₆ octahedron, angles 84 to 93°]", "O1": "2 Ru at 2.05 Å (79° apart) and 4 Ba (2 at 2.85 and 2 at 2.97 Å)", "O2": "1 Ru at 1.91 Å, 1 Eu at 2.27 Å and 4 Ba (1 at 2.96, 2 at 2.98 and 1 at 3.28 Å)"}, "shortest_distances_of_other_pairs_Å": {"Ru–Ru": 2.6, "Ba–Ru": 3.54, "Ba–Eu": 3.69}, "lowest_mixture_of_other_formulas": [{"formula": "Ba2EuRuO6", "space_group": "Fm-3m", "share_of_atoms": 0.667, "formation_energy_eV_per_atom": -2.549, "structure_is_from": "the Materials Project"}, {"formula": "BaRuO3", "space_group": "P6_3/mmc", "share_of_atoms": 0.333, "formation_energy_eV_per_atom": -2.047, "structure_is_from": "the Materials Project"}], "energy_above_that_mixture_meV_per_atom": -6}, "notes_on_the_results": {"notes": ["Through its 12 O, Ba1 shares faces with 6 Ba, 2 Eu and 6 Ru, and corners with 12 Ba. Through its 12 O, Ba2 shares faces with 7 Ba, 3 Eu and 4 Ru, and corners with 9 Ba and 3 Ru. Through its 6 O, Eu shares faces with 8 Ba, and corners with 6 Ru. Through its 6 O, Ru shares faces with 7 Ba and 1 Ru, and corners with 3 Ba and 3 Eu.", "The formation energy is relative to bcc Ba, distorted bcc Eu (antiferromagnetic in r²SCAN), hcp Ru and O₂ molecules.", "The relaxed crystal is itself among the listed phases, one from the Materials Project, and the Materials Project or the COD lists a sample in its space group.", "Its Eu has a moment of about 6 μB, which marks it as trivalent, or nearly so. The real trivalent ion has no moment in its ground state, since its orbital moment, which is left out here, cancels its spin. r²SCAN also puts its one empty majority-spin 4f level at or just above the Fermi level, which closes any real gap or makes it far too narrow.", "The magnetic order is undecided, since the lowest states are too close to rank with confidence.", "The Ru ions lie on a symmetry axis and, by a rough count from the net moment, may have their d level partly filled, and no run started from a Jahn–Teller distortion that alternates from ion to ion. So r²SCAN could have missed a gap that needs such a distortion, or an order of the orbitals or charges.", "In its magnetic order, a distortion shifts atoms by up to 0.06 Å, which is averaged out in the structure that is given. Before that averaging, Eu has 6 O (3 at 2.27 and 3 at 2.28 Å)."]}, "run_times": {"relaxation_and_ground_state": ["r²SCAN single point, 5 runs (30 atoms, spin-polarised): from 33 s to 77 s (both of those: 50 k-points, light settings) on 4 vCPUs (AMD EPYC), summing to 4.0 min.", "r²SCAN single point, 24 runs (spin-polarised): from 12 s (30 atoms, 50 k-points, light settings) to 2.3 min (60 atoms, 120 k-points) on 16 vCPUs, summing to 15 min.", "r²SCAN relaxation (30 atoms, 50 k-points, spin-polarised, 7 steps): 2.5 min on 16 vCPUs (AMD EPYC).", "r²SCAN single point (30 atoms, 50 k-points, spin-polarised, light settings): 6.2 min on 16 vCPUs (AMD EPYC).", "r²SCAN relaxation, 8 runs (spin-polarised): from 45 s (30 atoms, 147 k-points, 2 steps) to 1.9 min (30 atoms, 147 k-points, 9 steps) on 16 vCPUs (AMD EPYC), summing to 11 min.", "r²SCAN single point with band energies, 2 runs (30 atoms, 243 k-points, spin-polarised): 2.0 min (bands at 53 k-points) and 2.3 min (bands at 99 k-points) on 16 vCPUs (AMD EPYC).", "Together these used 11 vCPU-hours."]}}